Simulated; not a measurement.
{"formula": "Ti8Nb2Ir", "space_group": "C2/m", "property": "electric field gradients and quadrupole couplings", "method": {"name": "r²SCAN", "program": "dft", "known_error": "These runs use the DFT code's usual PAW data, as the ground state did."}, "notes": ["The gradients are for atoms at rest. Vzz is the tensor's principal value of largest size. A coupling is the size of eQVzz/h, for the isotope's tabulated quadrupole moment Q (Stone, IAEA, INDC(NDS)-0833, 2021). A site's number counts its element's sites in the structure's order.", "Spin–orbit coupling is left out, which can move the gradients at and beside Ir. In our tests it moved some heavy elements' by next to nothing, and Bi's in Bi₂Se₃ by over half.", "The gradients are those of the magnetic state, whose order, uneven filling of the orbitals or slight distortion can give a site a gradient or an asymmetry that the structure's symmetry forbids. Where it makes a site's atoms differ, the largest is given. An NQR line leaves out the hyperfine field of that order, which would split it.", "The remaining notes are on the crystal's structure and ground state.", "r²SCAN can give a metal moments that are too large, or that the real one lacks, and can choose the wrong order."], "caution": "Some of these results are doubtful; see the notes after them.", "values": {"sites": {"Ti1": {"Vzz_1e21_V_per_m2": -1.76, "asymmetry": 0.48, "isotope": "49Ti", "quadrupole_coupling_size_MHz": 10.5, "highest_NQR_line_MHz": 2.19}, "Ti2": {"Vzz_1e21_V_per_m2": -1.61, "asymmetry": 0.92, "isotope": "49Ti", "quadrupole_coupling_size_MHz": 9.64, "highest_NQR_line_MHz": 1.88}, "Ti3": {"Vzz_1e21_V_per_m2": 1.27, "asymmetry": 0.73, "isotope": "49Ti", "quadrupole_coupling_size_MHz": 7.57, "highest_NQR_line_MHz": 1.53}, "Ti4": {"Vzz_1e21_V_per_m2": 0.82, "asymmetry": 0.74, "isotope": "49Ti", "quadrupole_coupling_size_MHz": 4.92, "highest_NQR_line_MHz": 0.993}, "Nb": {"Vzz_1e21_V_per_m2": -4.32, "asymmetry": 0.68, "isotope": "93Nb", "quadrupole_coupling_size_MHz": 33.4, "highest_NQR_line_MHz": 5.36}, "Ir": {"Vzz_1e21_V_per_m2": 4.34, "asymmetry": 0.64, "Vzz_axis": "at 28° to its shortest bond (to Ti)", "isotope": "191Ir", "quadrupole_coupling_size_MHz": 85.7, "highest_NQR_line_MHz": 45.7}}}, "structure": {"cell": {"a": 15.331, "b": 4.504, "c": 5.372, "beta": 90.56}, "sites": [["Ti", "4i", 0.0817, 0, 0.5825], ["Ti", "4i", 0.1698, 0, 0.0989], ["Ti", "4i", 0.356, 0, 0.1922], ["Ti", "4i", 0.4563, 0, 0.727], ["Nb", "4i", 0.2684, 0, 0.6461], ["Ir", "2a", 0, 0, 0]], "relaxed_in": "r²SCAN", "starting_structure": "a calculated one from the Alexandria database"}, "ground_state": {"method": "r²SCAN", "program": "dft", "energy_above_hull_meV_per_atom": 22, "magnetic_order": "antiferromagnetic", "kind_of_order_is_decided_in_this_method": false}, "notes_on_the_results": {"notes": ["By Löwdin's projections in the DFT code, Ir's d orbitals hold 7.98 electrons, and dxy + dx²−y² − (dxz + dyz)/2 − dz² is +0.03, with z along the axis of Vzz. These counts move charge from anions to cations, so they compare only between sites with like neighbours, and to about 0.03 electron. A positive imbalance makes Vzz more positive, but uneven p orbitals, which aren't counted, often outweigh it.", "The gradient at Ir is less sure than the known error says.", "At Ti1, Ti2, Ti3, Ti4 and Nb, a coarser mesh of k-points may change the gradient by up to a quarter, or by 0.04 × 10²¹ V/m² where it is small.", "Where the asymmetry is near 1, Vzz's sign and axis say little."]}, "run_times": {"this_property": ["r²SCAN single point with electric field gradients (22 atoms, 576 k-points, spin-polarised): 7.1 min on 16 vCPUs (Intel Xeon).", "r²SCAN single point with electric field gradients on a coarser k-mesh as a check (22 atoms, 288 k-points, spin-polarised): 4.8 min on 16 vCPUs (Intel Xeon).", "r²SCAN single point (22 atoms, 288 k-points, spin-polarised): 3.6 min on 16 vCPUs (AMD EPYC).", "Together these used 4.1 vCPU-hours."]}}